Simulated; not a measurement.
{"formula": "ZnMo2O4", "space_group": "Fd-3m", "property": "a calculation that gave no result", "of": {"calculation": "magnetocrystalline anisotropy", "settings": {"functional": "r2SCAN", "self-consistent": false}}, "method": {"name": "magnetocrystalline anisotropy, for the crystal as relaxed in r²SCAN+U (U = 2.7 eV on Mo)", "program": "dft"}, "notes": ["The remaining notes are on the crystal's structure and ground state.", "The gap in r²SCAN+U may be too narrow, but a U on Mo or W can also open a gap in a crystal that is really a metal.", "r²SCAN+U can choose the wrong magnetic order, or give one to a crystal that really has none."], "caution": "The crystal's structure or ground state is in some doubt; see the notes after the results.", "structure": {"origin_choice": 2, "cell": {"a": 8.763}, "sites": [["Zn", "8a", 0.125, 0.125, 0.125], ["Mo", "16d", 0.5, 0.5, 0.5], ["O", "32e", 0.2558, 0.2558, 0.2558]], "relaxed_in": "r²SCAN+U (U = 2.7 eV on Mo)", "starting_structure": "a calculated one from the Alexandria database"}, "ground_state": {"method": "r²SCAN+U", "program": "dft", "energy_above_hull_meV_per_atom": 0, "magnetic_order": "antiferromagnetic"}, "notes_on_the_results": {"notes": ["The anisotropy is not settled, since the spins' response to spin–orbit coupling could not be solved in second variation. Self-consistent runs, which don't need that response, weren't made.", "The remaining notes are on the crystal's structure and ground state.", "In its magnetic order, a distortion strains the crystal by up to 0.9% and shifts atoms by up to 0.04 Å, which is averaged out in the structure that is given.", "A U works against bonds between atoms of Mo or W, and favours moments in their place. In this crystal, atoms of Mo or W have moments, and their polyhedra share edges or faces. Not all such neighbours really bond. But if these do, their moments, their couplings and the gap may be false, and a form with shorter bonds may be more stable. An oxide may also seem much more stable than it is: of 36 with such moments, the U lowered the energy above the hull in 28, and by over 100 meV per atom in 11."]}, "run_times": {"this_calculation": ["r²SCAN single point with force-theorem magnetic anisotropy, stopped by an error (28 atoms, 32 k-points, spin-polarised): 37 s on 16 vCPUs (AMD EPYC).", "r²SCAN single point (28 atoms, 32 k-points, spin-polarised): 52 s on 4 vCPUs (AMD EPYC).", "pymatgen, Ewald sums of magnetic dipoles: 1 s on 4 vCPUs (AMD EPYC).", "Together these used 13 vCPU-minutes."]}}